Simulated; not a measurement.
{"formula": "Na4Pb", "space_group": "I4/m", "property": "plasma frequency and Fermi velocity", "method": {"name": "r²SCAN", "program": "The DFT code and BoltzTraP2 26.3.1", "known_error": "In our tests on 28 metals, its plasma frequencies missed the measured ones by 13% in the median and were mostly too high, most of all in the magnets Fe and FeSn, at 1.7 and 2.6 times the measured."}, "notes": ["BoltzTraP2 interpolated the bands from 192 irreducible k-points. The sums over the Fermi surface are at 300 K, without spin–orbit coupling. The plasma frequency is Drude's, unscreened. All electrons are taken to have one mean free path λ, which isn't calculated. Correlations that make electrons heavier are left out."], "values": {"plasma_frequency_eV": 2.38, "rms_fermi_velocity_1e5_m_per_s": 5.49, "resistivity_times_mean_free_path_1e-16_ohm_m2": 51.5, "lowest_plasma_frequency_eV": 2.19, "highest_plasma_frequency_eV": 2.72, "resistivity_times_mean_free_path_along_best_axis_1e-16_ohm_m2": 34.4, "resistivity_times_mean_free_path_along_worst_axis_1e-16_ohm_m2": 68.7}, "structure": {"cell": {"a": 7.497, "c": 5.304}, "sites": [["Na", "8h", 0.2189, 0.3833, 0], ["Pb", "2a", 0, 0, 0]], "relaxed_in": "r²SCAN", "starting_structure": "a calculated one from the Alexandria database"}, "ground_state": {"method": "r²SCAN", "program": "dft", "energy_above_hull_meV_per_atom": 18, "magnetic_order": "none"}, "notes_on_the_results": {"notes": ["The plasma frequency is 2.19 eV in the ab plane and 2.72 along c, with a root mean square of 2.38. On their own k-mesh, these sums have 0.21 states per eV and atom at the Fermi level.", "The resistivity times λ is 68.7 × 10⁻¹⁶ Ω m² in the ab plane and 34.4 along c, with a harmonic mean of 51.5."]}, "run_times": {"this_property": ["r²SCAN single point with band energies, 2 runs (5 atoms, 320 k-points): 12 s (bands at 75 k-points) and 18 s (bands at 192 k-points) on 4 vCPUs (Intel Xeon).", "r²SCAN single point with band energies (5 atoms, 320 k-points, bands at 320 k-points): 12 s on 16 vCPUs (Intel Xeon).", "BoltzTraP2, band interpolation and Boltzmann transport, 2 runs (5 atoms, 3 bands): 5 s (75 irreducible k-points) and 5 s (192 irreducible k-points) on 4 vCPUs (AMD EPYC).", "Together these used 5.9 vCPU-minutes."]}}